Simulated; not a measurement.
{"formula": "BeO", "space_group": "P6_3mc", "property": "relaxed structure and ground state", "method": {"name": "MS2", "program": "VASP 6.6.1", "in_general": "The crystal is relaxed with density functional theory in VASP, a plane-wave PAW code, using MS2, a meta-GGA functional, with spin. DFT starts from a learned potential's guess (PET-MAD or PET-OMat) where that lies near the starting structure, and from the starting structure too where the guess goes far. A few collinear magnetic orders are tried wherever a moment survives, and the relaxation keeps the starting symmetry unless such an order lowers it. All this is at 0 K, for perfectly ordered crystals, without zero-point energy, spin–orbit coupling, a Hubbard U or long-range dispersion forces. VASP gives the energies, forces and stresses, and our own optimiser moves the atoms and the cell, with the stress corrected for the finite cutoff. In our tests, runs on one structure settled in states up to 0.17 eV per atom apart, and volumes were up to 8% too small."}, "structure": {"cell": {"a": 2.686, "c": 4.365}, "sites": [["Be", "2b", "1/3", "2/3", 0], ["O", "2b", "1/3", "2/3", 0.3776]], "relaxed_in": "MS2", "starting_structure": "a measured one from the Crystallography Open Database", "before_relaxation": {"space_group": "P6_3mc", "cell": {"a": 2.698, "c": 4.38}, "sites": [["Be", "2b", "1/3", "2/3", 0], ["O", "2b", "1/3", "2/3", 0.378]]}}, "values": {"volume_Å3_per_atom": 6.82, "density_g_per_cm3": 3.04, "formation_energy_eV_per_atom": -2.846, "band_gap_eV": 8.2, "least_direct_gap_eV": 8.2, "magnetic_order": "none"}, "measured": ["Measured at an unlisted temperature: a = 2.698 Å and c = 4.380 Å (Wyckoff, Crystal Structures, volume 1, 1963; COD 9008861). The relaxed volume is 1.2% smaller. In the measured cell, the relaxed fractional coordinates put every atom within 0.01 Å of its measured place."], "notes_on_the_results": {"notes": ["Relaxed BeO: space group P6_3mc, 4 atoms in the primitive cell, 6.82 Å³ per atom, 3.04 g/cm³", "Neighbours: Be has 4 O (3 at 1.64 and 1 at 1.65 Å) [BeO₄ tetrahedron]. O has 4 Be (3 at 1.64 and 1 at 1.65 Å). The shortest Be–Be distance is 2.68 Å.", "Formation energy: −2.846 eV per atom, from hcp Be (space group P6_3/mmc) and O₂ molecules.", "Magnetism: no moments survive from a start with parallel spins.", "Band gap (MS2): 8.20 eV, direct, at Γ."]}, "run_times": {"this_calculation": ["VASP, MS2 single point, 2 runs (4 atoms): 19 s (245 k-points, spin-polarised, light settings) and 19 s (847 k-points) on 4 vCPUs (AMD EPYC).", "The learned potential PET-OMat, finite-difference Hessian to precondition DFT's relaxation (4 atoms): 9 s on 4 vCPUs (AMD EPYC).", "VASP, MS2 relaxation (4 atoms, 245 k-points, 3 steps): 22 s on 4 vCPUs (AMD EPYC).", "VASP, MS2 single point with band energies (4 atoms, 486 k-points, bands at 177 k-points): 48 s on 4 vCPUs (AMD EPYC).", "Together these used 7.8 vCPU-minutes."]}}